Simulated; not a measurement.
{"series": "Loss of OtBu from M(OtBu)3 as a radical, in the gas", "what_changes": "the central atom, M", "about": "These values are gathered from the members' own records, and the series may have further members that aren't given here. A pair of members is compared in the methods that have both. The methods disagree on it if two put it in opposite orders, each by more than any stated margin, and it's otherwise too close to tell if one is within that margin. Signs are counted likewise. A percentage is null where the mean size is within the margin. Agreement between methods doesn't show that they're right.", "quantities": [{"quantity": "the reaction's enthalpy at 298 K, in kJ/mol", "methods_and_checks": [{"for": ["Sc(OtBu)3", "Y(OtBu)3", "La(OtBu)3", "Lu(OtBu)3"], "about": "Single points, in Gaussian bases, on PBE0-D3(BJ) structures, with shared vibrational and spin–orbit terms. CCSD(T) is in a triple-zeta basis, with MP2's correction to quadruple zeta. A member may never have been made. The check that follows covers only the members that are marked as within it. On 30 measured transition metals' bond enthalpies (nearly all to F, Cl or methyl, and none of them to Zr or Hf), ωB97M-V is off by a mean of 18 kJ/mol (4.8%), and passes the marks that were set beforehand."}, {"for": ["B(OtBu)3", "Al(OtBu)3", "Ga(OtBu)3", "In(OtBu)3", "P(OtBu)3", "As(OtBu)3", "Sb(OtBu)3", "Bi(OtBu)3"], "about": "Single points, in Gaussian bases, on PBE0-D3(BJ) structures, with shared vibrational and spin–orbit terms. CCSD(T) is in a triple-zeta basis, with MP2's correction to quadruple zeta. A member may never have been made. The check that follows covers only the members that are marked as within it. On 36 measured main-group bond enthalpies (nearly all to H, halogens or alkyls, and none of them to Ga or In), ωB97M-V is off by a mean of 10 kJ/mol (3.1%), and passes the marks that were set beforehand."}], "members": [{"member": "Sc(OtBu)3", "ωB97M-V": 479.4, "PBE0-D3(BJ)": 460.1, "r²SCAN-D4": 458.7, "ωB97M(2)": 478.3, "CCSD(T)": 497.4}, {"member": "Y(OtBu)3", "ωB97M-V": 470.5, "PBE0-D3(BJ)": 441.5, "r²SCAN-D4": 439.6, "ωB97M(2)": 461.5, "CCSD(T)": 474.0}, {"member": "La(OtBu)3", "ωB97M-V": 460.4, "PBE0-D3(BJ)": 436.0, "r²SCAN-D4": 432.1, "ωB97M(2)": 451.0, "CCSD(T)": 457.1}, {"member": "Lu(OtBu)3", "ωB97M-V": 455.5, "PBE0-D3(BJ)": 429.3, "r²SCAN-D4": 430.2, "ωB97M(2)": 443.7}, {"member": "B(OtBu)3", "ωB97M-V": 562.9, "PBE0-D3(BJ)": 528.2, "r²SCAN-D4": 518.0, "ωB97M(2)": 558.7, "CCSD(T)": 561.3}, {"member": "Al(OtBu)3", "ωB97M-V": 500.5, "PBE0-D3(BJ)": 463.8, "r²SCAN-D4": 462.5, "ωB97M(2)": 491.7, "CCSD(T)": 498.8}, {"member": "Ga(OtBu)3", "ωB97M-V": 381.8, "PBE0-D3(BJ)": 360.4, "r²SCAN-D4": 354.2, "ωB97M(2)": 391.6, "CCSD(T)": 399.6}, {"member": "In(OtBu)3", "ωB97M-V": 310.9, "PBE0-D3(BJ)": 285.1, "r²SCAN-D4": 279.8, "ωB97M(2)": 318.4, "CCSD(T)": 321.0}, {"member": "P(OtBu)3", "ωB97M-V": 384.6, "PBE0-D3(BJ)": 357.9, "r²SCAN-D4": 351.1, "ωB97M(2)": 386.0, "CCSD(T)": 386.9}, {"member": "As(OtBu)3", "ωB97M-V": 323.2, "PBE0-D3(BJ)": 306.1, "r²SCAN-D4": 302.3, "ωB97M(2)": 332.4, "CCSD(T)": 330.8}, {"member": "Sb(OtBu)3", "ωB97M-V": 322.1, "PBE0-D3(BJ)": 305.4, "r²SCAN-D4": 303.5, "ωB97M(2)": 330.7, "CCSD(T)": 330.8}, {"member": "Bi(OtBu)3", "ωB97M-V": 273.0, "PBE0-D3(BJ)": 260.9, "r²SCAN-D4": 260.0, "ωB97M(2)": 283.8}], "agreement": {"margin": 4.0, "all methods": {"on_each_member's_sign": {"agree": 12, "disagree": 0}, "on_each_pair's_order": {"agree": 62, "disagree": 0, "too_close_to_tell": 4}}, "PBE0-D3(BJ) against ωB97M-V": {"on_each_member's_sign": {"agree": 12, "disagree": 0}, "on_each_pair's_order": {"agree": 63, "disagree": 0, "too_close_to_tell": 3}, "mean_difference": -24.2, "mean_absolute_difference_as_percent_of_the_mean_size": 5.9, "mean_absolute_difference_in_changes_between_members_as_percent_of_their_mean_size": 8.1}, "r²SCAN-D4 against ωB97M-V": {"on_each_member's_sign": {"agree": 12, "disagree": 0}, "on_each_pair's_order": {"agree": 62, "disagree": 0, "too_close_to_tell": 4}, "mean_difference": -27.7, "mean_absolute_difference_as_percent_of_the_mean_size": 6.8, "mean_absolute_difference_in_changes_between_members_as_percent_of_their_mean_size": 9.7}, "ωB97M(2) against ωB97M-V": {"on_each_member's_sign": {"agree": 12, "disagree": 0}, "on_each_pair's_order": {"agree": 64, "disagree": 0, "too_close_to_tell": 2}, "mean_difference": 0.25, "mean_absolute_difference_as_percent_of_the_mean_size": 1.9, "mean_absolute_difference_in_changes_between_members_as_percent_of_their_mean_size": 9.6}, "CCSD(T) against ωB97M-V": {"on_each_member's_sign": {"agree": 10, "disagree": 0}, "on_each_pair's_order": {"agree": 42, "disagree": 0, "too_close_to_tell": 3}, "mean_difference": 6.14, "mean_absolute_difference_as_percent_of_the_mean_size": 1.8, "mean_absolute_difference_in_changes_between_members_as_percent_of_their_mean_size": 8.8}}}, {"quantity": "the length of the bond that breaks, in Å", "methods_and_checks": ["Relaxed in PBE0-D3(BJ), in the DFT code. On 33 measured gas-phase bond lengths, PBE0-D3(BJ) is off by a mean of 0.009 Å (0.5%), and passes the marks that were set beforehand."], "members": [{"member": "Sc(OtBu)3", "PBE0-D3(BJ)": 1.871}, {"member": "Y(OtBu)3", "PBE0-D3(BJ)": 2.025}, {"member": "La(OtBu)3", "PBE0-D3(BJ)": 2.14}, {"member": "Lu(OtBu)3", "PBE0-D3(BJ)": 1.989}, {"member": "B(OtBu)3", "PBE0-D3(BJ)": 1.365}, {"member": "Al(OtBu)3", "PBE0-D3(BJ)": 1.683}, {"member": "Ga(OtBu)3", "PBE0-D3(BJ)": 1.768}, {"member": "In(OtBu)3", "PBE0-D3(BJ)": 1.98}, {"member": "P(OtBu)3", "PBE0-D3(BJ)": 1.64}, {"member": "As(OtBu)3", "PBE0-D3(BJ)": 1.798}, {"member": "Sb(OtBu)3", "PBE0-D3(BJ)": 1.968}, {"member": "Bi(OtBu)3", "PBE0-D3(BJ)": 2.075}]}]}